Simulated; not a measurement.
{"formula": "IrAgZn2", "space_group": "P4/mmm", "property": "plasma frequency and Fermi velocity", "method": {"name": "r²SCAN", "program": "The DFT code and BoltzTraP2 26.3.1", "known_error": "In our tests on 28 metals, its plasma frequencies missed the measured ones by 13% in the median and were mostly too high, most of all in the magnets Fe and FeSn, at 1.7 and 2.6 times the measured."}, "notes": ["BoltzTraP2 interpolated the bands from 330 irreducible k-points. The sums over the Fermi surface are at 300 K, without spin–orbit coupling. The plasma frequency is Drude's, unscreened. All electrons are taken to have one mean free path λ, which isn't calculated. Correlations that make electrons heavier are left out."], "values": {"plasma_frequency_eV": 6.6, "rms_fermi_velocity_1e5_m_per_s": 9.71, "resistivity_times_mean_free_path_1e-16_ohm_m2": 11.2, "lowest_plasma_frequency_eV": 4.89, "highest_plasma_frequency_eV": 7.31, "resistivity_times_mean_free_path_along_best_axis_1e-16_ohm_m2": 9.23, "resistivity_times_mean_free_path_along_worst_axis_1e-16_ohm_m2": 19.4}, "structure": {"cell": {"a": 4.34, "c": 3.031}, "sites": [["Ir", "1a", 0, 0, 0], ["Ag", "1c", 0.5, 0.5, 0], ["Zn", "2e", 0, 0.5, 0.5]], "relaxed_in": "r²SCAN", "starting_structure": "a calculated one from the Alexandria database"}, "ground_state": {"method": "r²SCAN", "program": "dft", "energy_above_hull_meV_per_atom": 56, "magnetic_order": "none"}, "notes_on_the_results": {"notes": ["The plasma frequency is 7.31 eV in the ab plane and 4.89 along c, with a root mean square of 6.60. On their own k-mesh, these sums have 0.25 states per eV and atom at the Fermi level.", "The resistivity times λ is 9.23 × 10⁻¹⁶ Ω m² in the ab plane and 19.4 along c, with a harmonic mean of 11.2."]}, "run_times": {"this_property": ["r²SCAN single point with band energies, 3 runs (4 atoms, 784 k-points): from 13 s (bands at 320 k-points) to 15 s (bands at 330 k-points) on 4 vCPUs (Intel Xeon), summing to 42 s.", "BoltzTraP2, band interpolation and Boltzmann transport, 2 runs (4 atoms, 3 bands): 8 s (135 irreducible k-points) and 9 s (330 irreducible k-points) on 4 vCPUs (Intel Xeon).", "Together these used 3.9 vCPU-minutes."]}}